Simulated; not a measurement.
{"material": "amorphous Al₀.₈Si₀.₂O₀.₉₇N₀.₄₂ on GaN", "family": "amorphous insulators on GaN and silicon carbide", "design": {"channel": "GaN", "host": "Al", "guest": "Si", "share": 0.2, "nitrogen": 0.3}, "what": "one periodic stack of amorphous Al₀.₈Si₀.₂O₀.₉₇N₀.₄₂ and GaN(0001), with two interfaces", "formula": "Al46Ga120H18N146O61Si11", "method": "Quenched from the melt with the learned potential PET-MAD, and partly relaxed in r²SCAN with the channel's inner planes held. The barriers use this stack's line-up, HSE06 edges for the channel, and dielectric-dependent PBE0 edges for the vibrating glass. The channel is two mirrored halves, whose backs are capped with hydrogen and face each other across a gap.", "check_against_measurements": {"summary": "Barriers for holes were compared with 18 photoemission values from three groups, mostly of simple oxides on GaN. A change of insulator within one group's values was 0.63 eV off, against 1.03 eV for predicting no change, but among the metal oxides alone it was hardly better than predicting no change. Barriers for electrons failed the same check (1.6 eV off, no better than no change), and oxynitrides, the interface's own dipole and the other properties are unchecked.", "properties": {"barrier for holes": {"bar": "missed, with an error in a change of 0.63 eV, where 0.5 was allowed and predicting no change gives 1.03", "least_change_taken_as_resolved": "0.65 eV"}}, "failed": {"barrier for electrons": "an error in a change of 1.63 eV, against a bar of 0.50 and 1.60 for predicting no change"}}, "known_limit": "Against 12 measured cases on GaN and SiC, ten of this method's conduction edges were within about 0.8 eV, as often high as low. MgO's was about 3 eV too low, and that of an oxide of Al and Ti 1.5 eV too high. So a change in the barrier for electrons between insulators was no better than predicting none.", "caveats": ["By our own rule, a cell is partly crystallised if its cations' strongest Bragg peak is over half a perfect crystal's. Glassy ones have 0.15 to 0.4 of it, and some lie between.", "The hybrid's gaps of these glasses can miss those of real films by about 2 eV either way. Silica's is 9.9 eV against a measured 8.9 (Afanas'ev and Stesmans, 2000), and MgO's barriers on GaN are 2.3 eV for holes and 0.1 for electrons, against a measured 1.2 and 2.8 (Supardan and colleagues, 2019)."], "against_photoemission": "This very pair wasn't compared. In the check's Al₂O₃ on GaN, the insulator's conduction edge over the channel's valence edge is 0.13 eV above the median of 3 series of measurements (whose values span 0.8 eV), and the barrier for holes is within 0.1 eV of the median of 2 series of measurements (whose values span 0.8 eV). Nitrogen moves the valence edge, and this design may miss by another amount.", "quench_ps": 13.8, "partly_crystallised": false, "strongest_bragg_peak_of_the_cations": 0.222, "barriers_ev": {"electrons": 2.657, "holes": 0.093}, "r2scan_gap_at_one_k_point_ev": 0.638, "largest_force_left_ev_angstrom": 0.072, "structure_from_learned_potential": {"lattice_angstrom": [[9.567, 5.524, 0.0], [-9.567, 5.524, 0.0], [0.0, 0.0, 45.872]], "sites_fractional": [["Ga", 0.0106, 0.496, 0.6085], ["Ga", 0.1697, 0.8317, 0.6078], ["Ga", 0.0033, 0.9991, 0.609], ["Ga", 0.1657, 0.3277, 0.6129], ["Ga", 0.3421, 0.6699, 0.6089], ["Ga", 0.3395, 0.1703, 0.6131], ["Ga", 0.5056, 0.4994, 0.61], ["Ga", 0.6657, 0.8285, 0.6107], ["Ga", 0.5034, 0.0071, 0.6095], ["Ga", 0.6758, 0.3426, 0.6126], ["Ga", 0.8385, 0.6688, 0.6096], ["Ga", 0.8378, 0.1625, 0.6164], ["N", 0.1749, 0.6674, 0.5958], ["N", 0.3341, 0.0035, 0.5975], ["N", 0.1726, 0.167, 0.5978], ["N", 0.3345, 0.4972, 0.599], ["N", 0.5037, 0.838, 0.5961], ["N", 0.5064, 0.3336, 0.5975], ["N", 0.6707, 0.6656, 0.5965], ["N", 0.833, 0.9975, 0.5985], ["N", 0.6769, 0.1743, 0.5997], ["N", 0.8446, 0.5038, 0.5978], ["N", 0.0034, 0.8332, 0.5959], ["N", 0.9996, 0.3231, 0.5973], ["Ga", 0.1677, 0.6667, 0.5536], ["Ga", 0.3337, 0.0015, 0.5546], ["Ga", 0.1683, 0.1672, 0.5551], ["Ga", 0.3327, 0.4988, 0.5551], ["Ga", 0.5006, 0.8342, 0.5541], ["Ga", 0.5008, 0.3328, 0.555], ["Ga", 0.6671, 0.6669, 0.5543], ["Ga", 0.8328, 0.0005, 0.5554], ["Ga", 0.6698, 0.1688, 0.5559], ["Ga", 0.8343, 0.5001, 0.5547], ["Ga", 0.9999, 0.8333, 0.5538], ["Ga", 0.9994, 0.3302, 0.555], ["N", 0.0, 0.5, 0.5411], ["N", 0.1667, 0.8333, 0.5411], ["N", 0.0, 0.0, 0.5411], ["N", 0.1667, 0.3333, 0.5411], ["N", 0.3333, 0.6667, 0.5411], ["N", 0.3333, 0.1667, 0.5411], ["N", 0.5, 0.5, 0.5411], ["N", 0.6667, 0.8333, 0.5411], ["N", 0.5, 0.0, 0.5411], ["N", 0.6667, 0.3333, 0.5411], ["N", 0.8333, 0.6667, 0.5411], ["N", 0.8333, 0.1667, 0.5411], ["Ga", 0.0, 0.5, 0.4984], ["Ga", 0.1667, 0.8333, 0.4984], ["Ga", 0.0, 0.0, 0.4984], ["Ga", 0.1667, 0.3333, 0.4984], ["Ga", 0.3333, 0.6667, 0.4984], ["Ga", 0.3333, 0.1667, 0.4984], ["Ga", 0.5, 0.5, 0.4984], ["Ga", 0.6667, 0.8333, 0.4984], ["Ga", 0.5, 0.0, 0.4984], ["Ga", 0.6667, 0.3333, 0.4984], ["Ga", 0.8333, 0.6667, 0.4984], ["Ga", 0.8333, 0.1667, 0.4984], ["N", 0.1667, 0.6667, 0.4845], ["N", 0.3333, 1.0, 0.4845], ["N", 0.1667, 0.1667, 0.4845], ["N", 0.3333, 0.5, 0.4845], ["N", 0.5, 0.8333, 0.4845], ["N", 0.5, 0.3333, 0.4845], ["N", 0.6667, 0.6667, 0.4845], ["N", 0.8333, 1.0, 0.4845], ["N", 0.6667, 0.1667, 0.4845], ["N", 0.8333, 0.5, 0.4845], ["N", 0.0, 0.8333, 0.4845], ["N", 1.0, 0.3333, 0.4845], ["Ga", 0.1667, 0.6667, 0.4418], ["Ga", 0.3333, 1.0, 0.4418], ["Ga", 0.1667, 0.1667, 0.4418], ["Ga", 0.3333, 0.5, 0.4418], ["Ga", 0.5, 0.8333, 0.4418], ["Ga", 0.5, 0.3333, 0.4418], ["Ga", 0.6667, 0.6667, 0.4418], ["Ga", 0.8333, 1.0, 0.4418], ["Ga", 0.6667, 0.1667, 0.4418], ["Ga", 0.8333, 0.5, 0.4418], ["Ga", 0.0, 0.8333, 0.4418], ["Ga", 1.0, 0.3333, 0.4418], ["N", 0.0, 0.5, 0.4278], ["N", 0.1667, 0.8333, 0.4278], ["N", 0.0, 0.0, 0.4278], ["N", 0.1667, 0.3333, 0.4278], ["N", 0.3333, 0.6667, 0.4278], ["N", 0.3333, 0.1667, 0.4278], ["N", 0.5, 0.5, 0.4278], ["N", 0.6667, 0.8333, 0.4278], ["N", 0.5, 0.0, 0.4278], ["N", 0.6667, 0.3333, 0.4278], ["N", 0.8333, 0.6667, 0.4278], ["N", 0.8333, 0.1667, 0.4278], ["Ga", 0.0, 0.5, 0.3852], ["Ga", 0.1667, 0.8333, 0.3852], ["Ga", 0.0, 0.0, 0.3852], ["Ga", 0.1667, 0.3333, 0.3852], ["Ga", 0.3333, 0.6667, 0.3852], ["Ga", 0.3333, 0.1667, 0.3852], ["Ga", 0.5, 0.5, 0.3852], ["Ga", 0.6667, 0.8333, 0.3852], ["Ga", 0.5, 0.0, 0.3852], ["Ga", 0.6667, 0.3333, 0.3852], ["Ga", 0.8333, 0.6667, 0.3852], ["Ga", 0.8333, 0.1667, 0.3852], ["N", 0.1667, 0.6667, 0.3712], ["N", 0.3333, 1.0, 0.3712], ["N", 0.1667, 0.1667, 0.3712], ["N", 0.3333, 0.5, 0.3712], ["N", 0.5, 0.8333, 0.3712], ["N", 0.5, 0.3333, 0.3712], ["N", 0.6667, 0.6667, 0.3712], ["N", 0.8333, 1.0, 0.3712], ["N", 0.6667, 0.1667, 0.3712], ["N", 0.8333, 0.5, 0.3712], ["N", 0.0, 0.8333, 0.3712], ["N", 1.0, 0.3333, 0.3712], ["H", 0.3333, 1.0, 0.349], ["H", 0.1667, 0.1667, 0.349], ["H", 0.3333, 0.5, 0.349], ["H", 0.5, 0.8333, 0.349], ["H", 0.6667, 0.6667, 0.349], ["H", 0.6667, 0.1667, 0.349], ["H", 0.8333, 0.5, 0.349], ["H", 0.0, 0.8333, 0.349], ["H", 1.0, 0.3333, 0.349], ["Ga", 0.9937, 0.5002, 0.9998], ["Ga", 0.1677, 0.8311, 0.0006], ["Ga", 0.0018, 0.9973, 0.9992], ["Ga", 0.1615, 0.3297, 0.9997], ["Ga", 0.3324, 0.663, 1.0], ["Ga", 0.3276, 0.1658, 0.9997], ["Ga", 0.4934, 0.4936, 0.9995], ["Ga", 0.656, 0.8291, 0.9977], ["Ga", 0.4924, 0.9993, 0.9991], ["Ga", 0.6596, 0.3335, 0.9994], ["Ga", 0.8262, 0.6737, 0.003], ["Ga", 0.8249, 0.1568, 0.9992], ["N", 0.164, 0.6619, 0.0143], ["N", 0.3297, 0.0, 0.014], ["N", 0.162, 0.164, 0.0149], ["N", 0.3288, 0.4972, 0.0147], ["N", 0.4951, 0.835, 0.0132], ["N", 0.4942, 0.3294, 0.0151], ["N", 0.6566, 0.6657, 0.0138], ["N", 0.8291, 0.9921, 0.0124], ["N", 0.6621, 0.1649, 0.0134], ["N", 0.8279, 0.5026, 0.013], ["N", 0.001, 0.8323, 0.015], ["N", 0.9904, 0.3298, 0.0121], ["Ga", 0.1667, 0.666, 0.0566], ["Ga", 0.3334, 0.0007, 0.0566], ["Ga", 0.1665, 0.1664, 0.0567], ["Ga", 0.3329, 0.4994, 0.0566], ["Ga", 0.4996, 0.8338, 0.0562], ["Ga", 0.4991, 0.3328, 0.0568], ["Ga", 0.6642, 0.6665, 0.0566], ["Ga", 0.833, 0.9986, 0.0557], ["Ga", 0.666, 0.1665, 0.0561], ["Ga", 0.8326, 0.4998, 0.0564], ["Ga", 0.0011, 0.8342, 0.0571], ["Ga", 0.999, 0.3328, 0.0559], ["N", 0.0, 0.5, 0.0706], ["N", 0.1667, 0.8333, 0.0706], ["N", 0.0, 0.0, 0.0706], ["N", 0.1667, 0.3333, 0.0706], ["N", 0.3333, 0.6667, 0.0706], ["N", 0.3333, 0.1667, 0.0706], ["N", 0.5, 0.5, 0.0706], ["N", 0.6667, 0.8333, 0.0706], ["N", 0.5, 0.0, 0.0706], ["N", 0.6667, 0.3333, 0.0706], ["N", 0.8333, 0.6667, 0.0706], ["N", 0.8333, 0.1667, 0.0706], ["Ga", 0.0, 0.5, 0.1132], ["Ga", 0.1667, 0.8333, 0.1132], ["Ga", 0.0, 0.0, 0.1132], ["Ga", 0.1667, 0.3333, 0.1132], ["Ga", 0.3333, 0.6667, 0.1132], ["Ga", 0.3333, 0.1667, 0.1132], ["Ga", 0.5, 0.5, 0.1132], ["Ga", 0.6667, 0.8333, 0.1132], ["Ga", 0.5, 0.0, 0.1132], ["Ga", 0.6667, 0.3333, 0.1132], ["Ga", 0.8333, 0.6667, 0.1132], ["Ga", 0.8333, 0.1667, 0.1132], ["N", 0.1667, 0.6667, 0.1272], ["N", 0.3333, 1.0, 0.1272], ["N", 0.1667, 0.1667, 0.1272], ["N", 0.3333, 0.5, 0.1272], ["N", 0.5, 0.8333, 0.1272], ["N", 0.5, 0.3333, 0.1272], ["N", 0.6667, 0.6667, 0.1272], ["N", 0.8333, 1.0, 0.1272], ["N", 0.6667, 0.1667, 0.1272], ["N", 0.8333, 0.5, 0.1272], ["N", 0.0, 0.8333, 0.1272], ["N", 1.0, 0.3333, 0.1272], ["Ga", 0.1667, 0.6667, 0.1699], ["Ga", 0.3333, 1.0, 0.1699], ["Ga", 0.1667, 0.1667, 0.1699], ["Ga", 0.3333, 0.5, 0.1699], ["Ga", 0.5, 0.8333, 0.1699], ["Ga", 0.5, 0.3333, 0.1699], ["Ga", 0.6667, 0.6667, 0.1699], ["Ga", 0.8333, 1.0, 0.1699], ["Ga", 0.6667, 0.1667, 0.1699], ["Ga", 0.8333, 0.5, 0.1699], ["Ga", 0.0, 0.8333, 0.1699], ["Ga", 1.0, 0.3333, 0.1699], ["N", 0.0, 0.5, 0.1838], ["N", 0.1667, 0.8333, 0.1838], ["N", 0.0, 0.0, 0.1838], ["N", 0.1667, 0.3333, 0.1838], ["N", 0.3333, 0.6667, 0.1838], ["N", 0.3333, 0.1667, 0.1838], ["N", 0.5, 0.5, 0.1838], ["N", 0.6667, 0.8333, 0.1838], ["N", 0.5, 0.0, 0.1838], ["N", 0.6667, 0.3333, 0.1838], ["N", 0.8333, 0.6667, 0.1838], ["N", 0.8333, 0.1667, 0.1838], ["Ga", 0.0, 0.5, 0.2265], ["Ga", 0.1667, 0.8333, 0.2265], ["Ga", 0.0, 0.0, 0.2265], ["Ga", 0.1667, 0.3333, 0.2265], ["Ga", 0.3333, 0.6667, 0.2265], ["Ga", 0.3333, 0.1667, 0.2265], ["Ga", 0.5, 0.5, 0.2265], ["Ga", 0.6667, 0.8333, 0.2265], ["Ga", 0.5, 0.0, 0.2265], ["Ga", 0.6667, 0.3333, 0.2265], ["Ga", 0.8333, 0.6667, 0.2265], ["Ga", 0.8333, 0.1667, 0.2265], ["N", 0.1667, 0.6667, 0.2404], ["N", 0.3333, 1.0, 0.2404], ["N", 0.1667, 0.1667, 0.2404], ["N", 0.3333, 0.5, 0.2404], ["N", 0.5, 0.8333, 0.2404], ["N", 0.5, 0.3333, 0.2404], ["N", 0.6667, 0.6667, 0.2404], ["N", 0.8333, 1.0, 0.2404], ["N", 0.6667, 0.1667, 0.2404], ["N", 0.8333, 0.5, 0.2404], ["N", 0.0, 0.8333, 0.2404], ["N", 1.0, 0.3333, 0.2404], ["H", 0.3333, 1.0, 0.2627], ["H", 0.1667, 0.1667, 0.2627], ["H", 0.3333, 0.5, 0.2627], ["H", 0.5, 0.8333, 0.2627], ["H", 0.6667, 0.6667, 0.2627], ["H", 0.6667, 0.1667, 0.2627], ["H", 0.8333, 0.5, 0.2627], ["H", 0.0, 0.8333, 0.2627], ["H", 1.0, 0.3333, 0.2627], ["O", 0.4957, 0.0054, 0.6491], ["Al", 0.6919, 0.5855, 0.6717], ["Al", 0.8143, 0.2854, 0.8866], ["Al", 0.5074, 0.0175, 0.812], ["N", 0.1828, 0.9969, 0.7494], ["O", 0.1502, 0.1809, 0.9111], ["N", 0.5754, 0.8692, 0.9023], ["O", 0.6014, 0.9522, 0.7944], ["Al", 0.8257, 0.6102, 0.8912], ["Al", 0.0154, 0.3457, 0.6705], ["O", 0.3574, 0.6985, 0.6534], ["N", 0.207, 0.5807, 0.8543], ["N", 0.9163, 0.4171, 0.8268], ["O", 0.843, 0.6955, 0.6507], ["Si", 0.0777, 0.5437, 0.881], ["Al", 0.4634, 0.1835, 0.6839], ["N", 0.4421, 0.9209, 0.847], ["O", 0.9109, 0.4114, 0.6846], ["N", 0.3285, 0.6421, 0.9582], ["Si", 0.9368, 0.1493, 0.7288], ["N", 0.137, 0.4165, 0.801], ["O", 0.8298, 0.9208, 0.9175], ["Si", 0.5747, 0.8043, 0.7828], ["O", 0.1428, 0.6626, 0.8067], ["Al", 0.6873, 0.2316, 0.7335], ["O", 0.8468, 0.7053, 0.7601], ["Al", 0.9864, 0.6991, 0.95], ["N", 0.0071, 0.3733, 0.8912], ["O", 0.6222, 0.8229, 0.957], ["Al", 0.6437, 0.1663, 0.9471], ["N", 0.5872, 0.4679, 0.761], ["N", 0.4897, 0.6529, 0.8537], ["Al", 0.3924, 0.7327, 0.8375], ["O", 0.7627, 0.1107, 0.9601], ["Al", 0.276, 0.5365, 0.7789], ["O", 0.4059, 0.6974, 0.7952], ["Al", 0.3156, 0.286, 0.8374], ["N", 0.7346, 0.4063, 0.8806], ["O", 0.0551, 0.8689, 0.6993], ["O", 0.704, 0.6517, 0.8769], ["N", 0.7481, 0.1428, 0.8576], ["Si", 0.9187, 0.8722, 0.9366], ["O", 0.4556, 0.3345, 0.7], ["N", 0.3224, 0.1646, 0.9556], ["Si", 0.7583, 0.3894, 0.6832], ["N", 0.7498, 0.5147, 0.7042], ["Al", 0.3339, 0.5273, 0.8732], ["Al", 0.4129, 0.382, 0.7783], ["O", 0.7729, 0.384, 0.7551], ["O", 0.3175, 0.4683, 0.6909], ["O", 0.8525, 0.7323, 0.9624], ["Al", 0.7146, 0.9719, 0.932], ["O", 0.0898, 0.4951, 0.6448], ["O", 0.3383, 0.9667, 0.7954], ["O", 0.3129, 0.4193, 0.7545], ["N", 0.632, 0.3159, 0.9586], ["Al", 0.0098, 0.8254, 0.6638], ["Si", 0.8444, 0.0644, 0.8474], ["Al", 0.3596, 0.0003, 0.7534], ["O", 0.6982, 0.4113, 0.6515], ["O", 0.4905, 0.3722, 0.8577], ["O", 0.0544, 0.2971, 0.7087], ["N", 0.8735, 0.0044, 0.707], ["Al", 0.7095, 0.6199, 0.786], ["Al", 0.3011, 0.2992, 0.6771], ["O", 0.1493, 0.2857, 0.6537], ["Al", 0.8318, 0.5046, 0.8424], ["Al", 0.2416, 0.0757, 0.7992], ["Al", 0.1966, 0.6989, 0.7329], ["Al", 0.3356, 0.0132, 0.8645], ["Al", 0.6855, 0.8426, 0.7147], ["O", 0.5208, 0.5158, 0.6503], ["O", 0.9887, 0.1182, 0.8632], ["N", 0.6106, 0.657, 0.6993], ["Al", 0.1788, 0.6605, 0.6622], ["O", 0.0034, 0.5501, 0.9586], ["O", 0.1639, 0.1404, 0.6958], ["N", 0.6435, 0.2189, 0.6931], ["N", 0.9601, 0.7656, 0.9145], ["O", 0.3433, 0.8471, 0.7423], ["O", 0.1645, 0.6667, 0.9074], ["Al", 0.1787, 0.8248, 0.8177], ["O", 0.0367, 0.678, 0.7455], ["O", 0.1734, 0.8634, 0.8544], ["O", 0.7479, 0.9009, 0.849], ["N", 0.1679, 0.3156, 0.9592], ["O", 0.488, 0.3242, 0.912], ["N", 0.1763, 0.8201, 0.9585], ["Al", 0.3229, 0.4725, 0.9464], ["Al", 0.0518, 0.2306, 0.7956], ["Al", 0.5737, 0.5467, 0.8395], ["O", 0.6314, 0.2042, 0.8067], ["O", 0.602, 0.9284, 0.695], ["O", 0.5336, 0.1488, 0.7523], ["Al", 0.6464, 0.7789, 0.8753], ["O", 0.6944, 0.1455, 0.9116], ["O", 0.3661, 0.2049, 0.6531], ["Al", 0.0336, 0.8261, 0.763], ["O", 0.8842, 0.1407, 0.8135], ["Si", 0.1816, 0.0135, 0.7128], ["N", 0.478, 0.4664, 0.959], ["O", 0.1776, 0.1914, 0.807], ["Al", 0.1851, 0.6609, 0.946], ["O", 0.6537, 0.7321, 0.798], ["O", 0.6097, 0.7948, 0.649], ["O", 0.3752, 0.5595, 0.9109], ["O", 0.5055, 0.146, 0.8771], ["O", 0.0059, 0.171, 0.7596], ["O", 0.4163, 0.4421, 0.8136], ["O", 0.1306, 0.7812, 0.6475], ["O", 0.3351, 0.0415, 0.7026], ["N", 0.7163, 0.5337, 0.8191], ["Al", 0.1112, 0.7935, 0.8898], ["Si", 0.5561, 0.3134, 0.8819], ["Al", 0.0886, 0.2556, 0.8859], ["N", 0.8715, 0.1627, 0.6582], ["Al", 0.7341, 0.1059, 0.6886], ["O", 0.7969, 0.1655, 0.7268], ["Al", 0.4767, 0.7325, 0.9309], ["O", 0.2436, 0.3493, 0.8644], ["O", 0.082, 0.8868, 0.7994], ["O", 0.6077, 0.8097, 0.7486], ["Al", 0.5817, 0.0188, 0.8781], ["Al", 0.22, 0.4353, 0.7241], ["O", 0.0107, 0.9757, 0.6491], ["N", 0.0317, 0.0078, 0.958], ["Si", 0.0908, 0.5085, 0.8221], ["O", 0.2698, 0.9552, 0.9033], ["Al", 0.3077, 0.9909, 0.9418], ["Al", 0.8526, 0.5617, 0.7406], ["Si", 0.1623, 0.1697, 0.9457], ["Al", 0.4672, 0.6137, 0.6725], ["Al", 0.5754, 0.4894, 0.7216], ["Al", 0.793, 0.2371, 0.822], ["O", 0.4054, 0.2237, 0.7846], ["O", 0.2064, 0.5564, 0.7459], ["O", 0.3082, 0.1183, 0.8381], ["O", 0.4753, 0.0148, 0.9561], ["Al", 0.993, 0.0866, 0.6747], ["N", 0.9763, 0.617, 0.8705], ["Si", 0.4893, 0.3269, 0.9474], ["Al", 0.5968, 0.3034, 0.7789], ["Al", 0.5111, 0.8697, 0.6625], ["O", 0.1766, 0.6457, 0.6976]]}, "structure_after_r2scan": {"lattice_angstrom": [[9.567, 5.524, 0.0], [-9.567, 5.524, 0.0], [0.0, 0.0, 45.872]], "sites_fractional": [["Ga", 0.0117, 0.4974, 0.6091], ["Ga", 0.1707, 0.8325, 0.6086], ["Ga", 0.0041, 0.0001, 0.6095], ["Ga", 0.1658, 0.328, 0.6136], ["Ga", 0.3437, 0.67, 0.6095], ["Ga", 0.3398, 0.1717, 0.6135], ["Ga", 0.5065, 0.5007, 0.6109], ["Ga", 0.669, 0.8316, 0.6105], ["Ga", 0.5035, 0.0071, 0.6097], ["Ga", 0.6758, 0.3426, 0.6129], ["Ga", 0.838, 0.6686, 0.6102], ["Ga", 0.8385, 0.1636, 0.6169], ["N", 0.1765, 0.6686, 0.5962], ["N", 0.3342, 0.0042, 0.5976], ["N", 0.173, 0.1678, 0.5979], ["N", 0.3351, 0.4975, 0.5991], ["N", 0.5041, 0.8379, 0.5961], ["N", 0.507, 0.3351, 0.5977], ["N", 0.6713, 0.6663, 0.5966], ["N", 0.8357, 0.0002, 0.5982], ["N", 0.6769, 0.1747, 0.5996], ["N", 0.8454, 0.5046, 0.598], ["N", 0.004, 0.8332, 0.5963], ["N", 0.0009, 0.3251, 0.5975], ["Ga", 0.168, 0.6669, 0.554], ["Ga", 0.3336, 0.0016, 0.5549], ["Ga", 0.1683, 0.1675, 0.5554], ["Ga", 0.3327, 0.4987, 0.5554], ["Ga", 0.5005, 0.8341, 0.5542], ["Ga", 0.5009, 0.3331, 0.5553], ["Ga", 0.6672, 0.6668, 0.5545], ["Ga", 0.8333, 0.001, 0.5555], ["Ga", 0.67, 0.169, 0.5561], ["Ga", 0.8345, 0.5003, 0.5551], ["Ga", 0.9999, 0.8333, 0.5542], ["Ga", 0.9995, 0.3304, 0.5554], ["N", 0.0, 0.5, 0.5411], ["N", 0.1667, 0.8333, 0.5411], ["N", 0.0, 0.0, 0.5411], ["N", 0.1667, 0.3333, 0.5411], ["N", 0.3333, 0.6667, 0.5411], ["N", 0.3333, 0.1667, 0.5411], ["N", 0.5, 0.5, 0.5411], ["N", 0.6667, 0.8333, 0.5411], ["N", 0.5, 0.0, 0.5411], ["N", 0.6667, 0.3333, 0.5411], ["N", 0.8333, 0.6667, 0.5411], ["N", 0.8333, 0.1667, 0.5411], ["Ga", 0.0, 0.5, 0.4984], ["Ga", 0.1667, 0.8333, 0.4984], ["Ga", 0.0, 0.0, 0.4984], ["Ga", 0.1667, 0.3333, 0.4984], ["Ga", 0.3333, 0.6667, 0.4984], ["Ga", 0.3333, 0.1667, 0.4984], ["Ga", 0.5, 0.5, 0.4984], ["Ga", 0.6667, 0.8333, 0.4984], ["Ga", 0.5, 0.0, 0.4984], ["Ga", 0.6667, 0.3333, 0.4984], ["Ga", 0.8333, 0.6667, 0.4984], ["Ga", 0.8333, 0.1667, 0.4984], ["N", 0.1667, 0.6667, 0.4845], ["N", 0.3333, 1.0, 0.4845], ["N", 0.1667, 0.1667, 0.4845], ["N", 0.3333, 0.5, 0.4845], ["N", 0.5, 0.8333, 0.4845], ["N", 0.5, 0.3333, 0.4845], ["N", 0.6667, 0.6667, 0.4845], ["N", 0.8333, 1.0, 0.4845], ["N", 0.6667, 0.1667, 0.4845], ["N", 0.8333, 0.5, 0.4845], ["N", 0.0, 0.8333, 0.4845], ["N", 1.0, 0.3333, 0.4845], ["Ga", 0.1667, 0.6667, 0.4418], ["Ga", 0.3333, 1.0, 0.4418], ["Ga", 0.1667, 0.1667, 0.4418], ["Ga", 0.3333, 0.5, 0.4418], ["Ga", 0.5, 0.8333, 0.4418], ["Ga", 0.5, 0.3333, 0.4418], ["Ga", 0.6667, 0.6667, 0.4418], ["Ga", 0.8333, 1.0, 0.4418], ["Ga", 0.6667, 0.1667, 0.4418], ["Ga", 0.8333, 0.5, 0.4418], ["Ga", 0.0, 0.8333, 0.4418], ["Ga", 1.0, 0.3333, 0.4418], ["N", 0.0, 0.5, 0.4278], ["N", 0.1667, 0.8333, 0.4278], ["N", 0.0, 0.0, 0.4278], ["N", 0.1667, 0.3333, 0.4278], ["N", 0.3333, 0.6667, 0.4278], ["N", 0.3333, 0.1667, 0.4278], ["N", 0.5, 0.5, 0.4278], ["N", 0.6667, 0.8333, 0.4278], ["N", 0.5, 0.0, 0.4278], ["N", 0.6667, 0.3333, 0.4278], ["N", 0.8333, 0.6667, 0.4278], ["N", 0.8333, 0.1667, 0.4278], ["Ga", 0.0, 0.5, 0.3852], ["Ga", 0.1667, 0.8333, 0.3852], ["Ga", 0.0, 0.0, 0.3852], ["Ga", 0.1667, 0.3333, 0.3852], ["Ga", 0.3333, 0.6667, 0.3852], ["Ga", 0.3333, 0.1667, 0.3852], ["Ga", 0.5, 0.5, 0.3852], ["Ga", 0.6667, 0.8333, 0.3852], ["Ga", 0.5, 0.0, 0.3852], ["Ga", 0.6667, 0.3333, 0.3852], ["Ga", 0.8333, 0.6667, 0.3852], ["Ga", 0.8333, 0.1667, 0.3852], ["N", 0.1667, 0.6667, 0.3712], ["N", 0.3333, 1.0, 0.3712], ["N", 0.1667, 0.1667, 0.3712], ["N", 0.3333, 0.5, 0.3712], ["N", 0.5, 0.8333, 0.3712], ["N", 0.5, 0.3333, 0.3712], ["N", 0.6667, 0.6667, 0.3712], ["N", 0.8333, 1.0, 0.3712], ["N", 0.6667, 0.1667, 0.3712], ["N", 0.8333, 0.5, 0.3712], ["N", 0.0, 0.8333, 0.3712], ["N", 1.0, 0.3333, 0.3712], ["H", 0.3333, 1.0, 0.349], ["H", 0.1667, 0.1667, 0.349], ["H", 0.3333, 0.5, 0.349], ["H", 0.5, 0.8333, 0.349], ["H", 0.6667, 0.6667, 0.349], ["H", 0.6667, 0.1667, 0.349], ["H", 0.8333, 0.5, 0.349], ["H", 0.0, 0.8333, 0.349], ["H", 1.0, 0.3333, 0.349], ["Ga", 0.9932, 0.5015, 0.0001], ["Ga", 0.1671, 0.8317, 0.0008], ["Ga", 0.0014, 0.9979, 0.9997], ["Ga", 0.1609, 0.3302, 0.0], ["Ga", 0.3318, 0.6636, 0.0004], ["Ga", 0.3266, 0.1663, 0.9998], ["Ga", 0.4924, 0.4941, 0.9996], ["Ga", 0.6555, 0.8305, 0.9977], ["Ga", 0.492, 0.0001, 0.9992], ["Ga", 0.6584, 0.3339, 0.9997], ["Ga", 0.8259, 0.6748, 0.0031], ["Ga", 0.824, 0.1577, 0.9995], ["N", 0.1637, 0.6627, 0.0146], ["N", 0.3295, 0.001, 0.0141], ["N", 0.1618, 0.1647, 0.0151], ["N", 0.3283, 0.4977, 0.015], ["N", 0.4948, 0.836, 0.0135], ["N", 0.4931, 0.3299, 0.0153], ["N", 0.6562, 0.6668, 0.0138], ["N", 0.8286, 0.993, 0.0126], ["N", 0.6611, 0.1655, 0.0137], ["N", 0.8269, 0.5034, 0.0133], ["N", 0.0006, 0.8328, 0.0153], ["N", 0.9898, 0.3308, 0.0123], ["Ga", 0.1668, 0.6662, 0.0567], ["Ga", 0.3333, 0.0008, 0.0565], ["Ga", 0.1666, 0.1665, 0.0568], ["Ga", 0.3329, 0.4995, 0.0566], ["Ga", 0.4995, 0.834, 0.0561], ["Ga", 0.4988, 0.3328, 0.0568], ["Ga", 0.6641, 0.6667, 0.0565], ["Ga", 0.8327, 0.9986, 0.0557], ["Ga", 0.6656, 0.1664, 0.0562], ["Ga", 0.8323, 0.5, 0.0564], ["Ga", 0.0011, 0.8342, 0.0571], ["Ga", 0.9988, 0.3329, 0.0558], ["N", 0.0, 0.5, 0.0706], ["N", 0.1667, 0.8333, 0.0706], ["N", 0.0, 0.0, 0.0706], ["N", 0.1667, 0.3333, 0.0706], ["N", 0.3333, 0.6667, 0.0706], ["N", 0.3333, 0.1667, 0.0706], ["N", 0.5, 0.5, 0.0706], ["N", 0.6667, 0.8333, 0.0706], ["N", 0.5, 0.0, 0.0706], ["N", 0.6667, 0.3333, 0.0706], ["N", 0.8333, 0.6667, 0.0706], ["N", 0.8333, 0.1667, 0.0706], ["Ga", 0.0, 0.5, 0.1132], ["Ga", 0.1667, 0.8333, 0.1132], ["Ga", 0.0, 0.0, 0.1132], ["Ga", 0.1667, 0.3333, 0.1132], ["Ga", 0.3333, 0.6667, 0.1132], ["Ga", 0.3333, 0.1667, 0.1132], ["Ga", 0.5, 0.5, 0.1132], ["Ga", 0.6667, 0.8333, 0.1132], ["Ga", 0.5, 0.0, 0.1132], ["Ga", 0.6667, 0.3333, 0.1132], ["Ga", 0.8333, 0.6667, 0.1132], ["Ga", 0.8333, 0.1667, 0.1132], ["N", 0.1667, 0.6667, 0.1272], ["N", 0.3333, 1.0, 0.1272], ["N", 0.1667, 0.1667, 0.1272], ["N", 0.3333, 0.5, 0.1272], ["N", 0.5, 0.8333, 0.1272], ["N", 0.5, 0.3333, 0.1272], ["N", 0.6667, 0.6667, 0.1272], ["N", 0.8333, 1.0, 0.1272], ["N", 0.6667, 0.1667, 0.1272], ["N", 0.8333, 0.5, 0.1272], ["N", 0.0, 0.8333, 0.1272], ["N", 1.0, 0.3333, 0.1272], ["Ga", 0.1667, 0.6667, 0.1699], ["Ga", 0.3333, 1.0, 0.1699], ["Ga", 0.1667, 0.1667, 0.1699], ["Ga", 0.3333, 0.5, 0.1699], ["Ga", 0.5, 0.8333, 0.1699], ["Ga", 0.5, 0.3333, 0.1699], ["Ga", 0.6667, 0.6667, 0.1699], ["Ga", 0.8333, 1.0, 0.1699], ["Ga", 0.6667, 0.1667, 0.1699], ["Ga", 0.8333, 0.5, 0.1699], ["Ga", 0.0, 0.8333, 0.1699], ["Ga", 1.0, 0.3333, 0.1699], ["N", 0.0, 0.5, 0.1838], ["N", 0.1667, 0.8333, 0.1838], ["N", 0.0, 0.0, 0.1838], ["N", 0.1667, 0.3333, 0.1838], ["N", 0.3333, 0.6667, 0.1838], ["N", 0.3333, 0.1667, 0.1838], ["N", 0.5, 0.5, 0.1838], ["N", 0.6667, 0.8333, 0.1838], ["N", 0.5, 0.0, 0.1838], ["N", 0.6667, 0.3333, 0.1838], ["N", 0.8333, 0.6667, 0.1838], ["N", 0.8333, 0.1667, 0.1838], ["Ga", 0.0, 0.5, 0.2265], ["Ga", 0.1667, 0.8333, 0.2265], ["Ga", 0.0, 0.0, 0.2265], ["Ga", 0.1667, 0.3333, 0.2265], ["Ga", 0.3333, 0.6667, 0.2265], ["Ga", 0.3333, 0.1667, 0.2265], ["Ga", 0.5, 0.5, 0.2265], ["Ga", 0.6667, 0.8333, 0.2265], ["Ga", 0.5, 0.0, 0.2265], ["Ga", 0.6667, 0.3333, 0.2265], ["Ga", 0.8333, 0.6667, 0.2265], ["Ga", 0.8333, 0.1667, 0.2265], ["N", 0.1667, 0.6667, 0.2404], ["N", 0.3333, 1.0, 0.2404], ["N", 0.1667, 0.1667, 0.2404], ["N", 0.3333, 0.5, 0.2404], ["N", 0.5, 0.8333, 0.2404], ["N", 0.5, 0.3333, 0.2404], ["N", 0.6667, 0.6667, 0.2404], ["N", 0.8333, 1.0, 0.2404], ["N", 0.6667, 0.1667, 0.2404], ["N", 0.8333, 0.5, 0.2404], ["N", 0.0, 0.8333, 0.2404], ["N", 1.0, 0.3333, 0.2404], ["H", 0.3333, 1.0, 0.2627], ["H", 0.1667, 0.1667, 0.2627], ["H", 0.3333, 0.5, 0.2627], ["H", 0.5, 0.8333, 0.2627], ["H", 0.6667, 0.6667, 0.2627], ["H", 0.6667, 0.1667, 0.2627], ["H", 0.8333, 0.5, 0.2627], ["H", 0.0, 0.8333, 0.2627], ["H", 1.0, 0.3333, 0.2627], ["O", 0.4935, 0.0034, 0.649], ["Al", 0.6912, 0.5924, 0.6728], ["Al", 0.8106, 0.2843, 0.8868], ["Al", 0.5024, 0.0165, 0.8128], ["N", 0.18, 0.9937, 0.7492], ["O", 0.1467, 0.1809, 0.9116], ["N", 0.5713, 0.8673, 0.9027], ["O", 0.596, 0.9512, 0.7953], ["Al", 0.8203, 0.6097, 0.8921], ["Al", 0.0137, 0.3483, 0.6712], ["O", 0.3629, 0.698, 0.654], ["N", 0.2018, 0.5805, 0.8551], ["N", 0.9105, 0.4164, 0.8278], ["O", 0.8426, 0.6962, 0.6511], ["Si", 0.0723, 0.5424, 0.8817], ["Al", 0.4604, 0.1825, 0.6843], ["N", 0.4373, 0.9191, 0.8478], ["O", 0.9084, 0.4137, 0.6847], ["N", 0.3274, 0.6421, 0.9588], ["Si", 0.9329, 0.1493, 0.7294], ["N", 0.1323, 0.4143, 0.8024], ["O", 0.8307, 0.9278, 0.9188], ["Si", 0.5682, 0.8038, 0.783], ["O", 0.1378, 0.661, 0.8073], ["Al", 0.6811, 0.2291, 0.7336], ["O", 0.8425, 0.7032, 0.7607], ["Al", 0.9868, 0.7019, 0.9499], ["N", 0.0025, 0.3722, 0.8925], ["O", 0.6198, 0.825, 0.9573], ["Al", 0.6415, 0.1669, 0.9472], ["N", 0.5833, 0.466, 0.7618], ["N", 0.4839, 0.6506, 0.8539], ["Al", 0.3868, 0.7306, 0.8377], ["O", 0.7593, 0.1113, 0.9609], ["Al", 0.2688, 0.5345, 0.7799], ["O", 0.4001, 0.696, 0.7956], ["Al", 0.3102, 0.2841, 0.838], ["N", 0.7306, 0.4053, 0.8817], ["O", 0.049, 0.866, 0.6995], ["O", 0.6958, 0.6511, 0.8805], ["N", 0.7432, 0.1414, 0.8579], ["Si", 0.9177, 0.8748, 0.9369], ["O", 0.4505, 0.3311, 0.7009], ["N", 0.3202, 0.1646, 0.9561], ["Si", 0.7547, 0.3899, 0.6833], ["N", 0.7448, 0.5146, 0.7043], ["Al", 0.3278, 0.5261, 0.8735], ["Al", 0.4084, 0.3811, 0.7788], ["O", 0.7658, 0.3812, 0.7552], ["O", 0.312, 0.4629, 0.6923], ["O", 0.8526, 0.7344, 0.963], ["Al", 0.711, 0.9748, 0.9318], ["O", 0.091, 0.4978, 0.6454], ["O", 0.3327, 0.9646, 0.7961], ["O", 0.3076, 0.4191, 0.7554], ["N", 0.6282, 0.315, 0.9592], ["Al", 0.0095, 0.8262, 0.664], ["Si", 0.8392, 0.0626, 0.8476], ["Al", 0.3535, 0.9953, 0.7546], ["O", 0.6958, 0.4099, 0.6513], ["O", 0.4856, 0.3703, 0.8583], ["O", 0.05, 0.2963, 0.709], ["N", 0.8676, 0.0056, 0.7072], ["Al", 0.7059, 0.62, 0.787], ["Al", 0.2953, 0.2946, 0.6782], ["O", 0.1487, 0.2867, 0.6541], ["Al", 0.8275, 0.5055, 0.8432], ["Al", 0.2372, 0.0746, 0.7999], ["Al", 0.1909, 0.6947, 0.7333], ["Al", 0.3317, 0.0105, 0.8648], ["Al", 0.6802, 0.8435, 0.7153], ["O", 0.5213, 0.5226, 0.6509], ["O", 0.9823, 0.1164, 0.8641], ["N", 0.6052, 0.6571, 0.7004], ["Al", 0.1826, 0.6623, 0.6631], ["O", 0.0033, 0.5534, 0.9596], ["O", 0.1586, 0.1375, 0.6963], ["N", 0.6415, 0.2189, 0.6932], ["N", 0.9581, 0.7683, 0.915], ["O", 0.3367, 0.8431, 0.7428], ["O", 0.1589, 0.6659, 0.9081], ["Al", 0.1707, 0.8223, 0.818], ["O", 0.0311, 0.6761, 0.7449], ["O", 0.1684, 0.862, 0.8545], ["O", 0.7432, 0.8988, 0.8498], ["N", 0.1665, 0.3156, 0.9598], ["O", 0.4829, 0.3215, 0.9123], ["N", 0.1762, 0.8212, 0.9591], ["Al", 0.3202, 0.472, 0.9464], ["Al", 0.0474, 0.2293, 0.7963], ["Al", 0.5657, 0.543, 0.8398], ["O", 0.6251, 0.2033, 0.8071], ["O", 0.5979, 0.9298, 0.6956], ["O", 0.5268, 0.1446, 0.7522], ["Al", 0.6396, 0.7758, 0.8757], ["O", 0.6928, 0.1418, 0.9121], ["O", 0.3649, 0.2075, 0.6532], ["Al", 0.0293, 0.8247, 0.763], ["O", 0.8795, 0.1395, 0.8139], ["Si", 0.1784, 0.0101, 0.7128], ["N", 0.4759, 0.4666, 0.9592], ["O", 0.1715, 0.1882, 0.8081], ["Al", 0.1847, 0.662, 0.9463], ["O", 0.6482, 0.7321, 0.7976], ["O", 0.626, 0.8124, 0.6488], ["O", 0.3703, 0.559, 0.9113], ["O", 0.5015, 0.144, 0.8779], ["O", 0.0027, 0.1711, 0.76], ["O", 0.4117, 0.4388, 0.8141], ["O", 0.1324, 0.7817, 0.6484], ["O", 0.3288, 0.0366, 0.7011], ["N", 0.7154, 0.5423, 0.821], ["Al", 0.106, 0.7927, 0.8897], ["Si", 0.5525, 0.3119, 0.8823], ["Al", 0.0836, 0.2548, 0.8863], ["N", 0.8711, 0.1648, 0.6587], ["Al", 0.7341, 0.1057, 0.6893], ["O", 0.7941, 0.1673, 0.7276], ["Al", 0.4756, 0.7319, 0.9312], ["O", 0.2388, 0.348, 0.865], ["O", 0.0768, 0.8868, 0.7994], ["O", 0.6004, 0.8134, 0.7488], ["Al", 0.5775, 0.0158, 0.8782], ["Al", 0.2134, 0.4345, 0.7252], ["O", 0.0104, 0.977, 0.6494], ["N", 0.0322, 0.0082, 0.9587], ["Si", 0.0848, 0.5069, 0.8229], ["O", 0.2658, 0.9537, 0.9036], ["Al", 0.3056, 0.9911, 0.9417], ["Al", 0.8465, 0.5597, 0.7411], ["Si", 0.1603, 0.17, 0.9459], ["Al", 0.4576, 0.6063, 0.6748], ["Al", 0.5706, 0.4867, 0.7223], ["Al", 0.7878, 0.2366, 0.8222], ["O", 0.3987, 0.2211, 0.7846], ["O", 0.194, 0.5507, 0.7474], ["O", 0.3046, 0.1171, 0.8388], ["O", 0.4734, 0.0159, 0.9565], ["Al", 0.9893, 0.0863, 0.6753], ["N", 0.9709, 0.6163, 0.8716], ["Si", 0.4866, 0.3268, 0.9475], ["Al", 0.589, 0.2982, 0.7785], ["Al", 0.5175, 0.8726, 0.6622], ["O", 0.1798, 0.637, 0.6983]]}, "definitions": "The barrier for holes is the channel's valence edge less the insulator's, and that for electrons is the insulator's conduction edge less the channel's. By our own rule, the glass's valence edge passes over one filled level for every 20 anions, which in oxides usually puts it 0.2 to 0.7 eV under the highest, and with nitrogen can put it further. Its conduction edge passes over up to as many empty levels that are spread over fewer than ten atoms.", "run_times": ["r²SCAN and HSE06 on the channel's crystal (4 atoms): 11 s on 16 vCPUs (Intel Xeon).", "melt, quench and vibrations of the glass with PET-MAD, 6 runs (127 atoms): 1,505 to 2,962 s each on 4 vCPUs (AMD EPYC, Intel Xeon).", "r²SCAN relaxation of the glass in the DFT code, 6 runs (127 atoms): 155 to 329 s each on 16 vCPUs (Intel Xeon).", "levels of the glass in the DFT code, once with HSE06 and twice with dielectric-dependent PBE0, 6 runs (127 atoms): 204 to 456 s each on 16 vCPUs (Intel Xeon).", "melt and quench of the insulator on the channel with PET-MAD, 10 runs (312 atoms): 1,148 to 1,841 s each on 16 vCPUs (AMD EPYC).", "r²SCAN relaxation of the stack in the DFT code, 10 runs (402 atoms): 343 to 545 s each on 16 vCPUs (AMD EPYC, Intel Xeon)."]}